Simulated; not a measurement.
{"formula": "C23H16", "space_group": "P-1", "property": "effective masses", "method": {"name": "r²SCAN+rVV10 without spin–orbit coupling or phonons, as the bare bands' conductivity masses, averaged over each edge's carriers at 300 K", "program": "The DFT code and BoltzTraP2 26.3.1"}, "notes": ["A carrier's mass is the harmonic mean over directions.", "The distance to the next band is the least at one k-point, among the states within 0.1 eV of the edge.", "A density-of-states mass gives the effective density of states at 300 K, and can lie under the conductivity mass where a band isn't parabolic.", "Coordinates of k are in the reciprocal axes of the conventional cell.", "The remaining notes are on the crystal's structure and ground state.", "In a crystal of molecules, the gap in r²SCAN+rVV10 was typically 35 to 45% narrower than by G₀W₀ in our tests."], "values": {"electron_mass_mₑ": 3.5, "electron_masses_by_direction_mₑ": {"at 8° from [1−10]": 1.6, "at 13° from [110]": 5.9, "at 12° from the normal to the ab plane": 14}, "electron_density_of_states_mass_mₑ": 3.9, "effective_density_of_conduction_states_at_300_K_per_cm3": 1.9e+20, "conduction_bottom_at": "Γ", "distance_to_the_next_conduction_band_eV": 0.28, "hole_mass_mₑ": 5.9, "hole_masses_by_direction_mₑ": {"at 22° from the normal to the ab plane": 3.7, "at 16° from [1−10]": 5.0, "at 22° from [110]": 28}, "hole_density_of_states_mass_mₑ": 4.9, "effective_density_of_valence_states_at_300_K_per_cm3": 2.7e+20, "valence_top_at": "zone-boundary point k = (0.5, 0, −0.5)", "distance_to_the_next_valence_band_eV": 0.01}, "structure": {"cell": {"a": 8.411, "b": 9.657, "c": 10.088, "alpha": 107.88, "beta": 100.22, "gamma": 105.09}, "sites": [["C", "2i", 0.023, 0.265, 0.4009], ["C", "2i", 0.07, 0.28, 0.2797], ["C", "2i", 0.1084, 0.3794, 0.5372], ["C", "2i", 0.1178, 0.9006, 0.2509], ["C", "2i", 0.1358, 0.7664, 0.1639], ["C", "2i", 0.2032, 0.4093, 0.2917], ["C", "2i", 0.2021, 0.9648, 0.3985], ["C", "2i", 0.2349, 0.6916, 0.222], ["C", "2i", 0.2394, 0.5094, 0.5505], ["C", "2i", 0.2495, 0.4218, 0.1601], ["C", "2i", 0.2549, 0.5518, 0.1249], ["C", "2i", 0.2784, 0.2938, 0.0619], ["C", "2i", 0.2787, 0.551, 0.9889], ["C", "2i", 0.2897, 0.1639, 0.0956], ["C", "2i", 0.2872, 0.526, 0.4293], ["C", "2i", 0.3015, 0.4281, 0.8928], ["C", "2i", 0.303, 0.2971, 0.9264], ["C", "2i", 0.3011, 0.8919, 0.4575], ["C", "2i", 0.3174, 0.043, -0.0006], ["C", "2i", 0.318, 0.7557, 0.3719], ["C", "2i", 0.3321, 0.1714, 0.8297], ["C", "2i", 0.3381, 0.0459, 0.8647], ["C", "2i", 0.4161, 0.6726, 0.4394], ["H", "2i", 0.0015, 0.191, 0.1734], ["H", "2i", 0.0367, 0.954, 0.2038], ["H", "2i", 0.0807, 0.8357, 0.6109], ["H", "2i", 0.0675, 0.7153, 0.0493], ["H", "2i", 0.0693, 0.3684, 0.6314], ["H", "2i", 0.1895, 0.0705, 0.4668], ["H", "2i", 0.2776, 0.1601, 0.1995], ["H", "2i", 0.2844, 0.6533, 0.9638], ["H", "2i", 0.3045, 0.6014, 0.6561], ["H", "2i", 0.3249, 0.4317, 0.7916], ["H", "2i", 0.3258, 0.9457, 0.0288], ["H", "2i", 0.3514, 0.1774, 0.7278], ["H", "2i", 0.3613, 0.9498, 0.791], ["H", "2i", 0.369, 0.9418, 0.5721], ["H", "2i", 0.4867, 0.7449, 0.5523], ["H", "2i", 0.5092, 0.645, 0.3814]], "relaxed_in": "r²SCAN+rVV10", "starting_structure": "a measured one from the Crystallography Open Database"}, "ground_state": {"method": "r²SCAN+rVV10", "program": "dft", "energy_above_hull_meV_per_atom": 149, "magnetic_order": "none"}, "notes_on_the_results": {"notes": ["The remaining notes are on the crystal's structure and ground state.", "Its volume ends 6% smaller than in the measured structure from which it began. The calculation leaves out thermal and zero-point expansion."], "on_the_method": {"known_error": "We have no test on crystals of molecules or on bands as narrow as its electrons' and holes', whose masses depend strongly on the functional, and whose real carriers often hop as small polarons."}}, "run_times": {"this_property": ["r²SCAN+rVV10 single point with band energies, 5 runs (78 atoms, 18 k-points): from 23 s (bands at 42 k-points) to 63 s (bands at 320 k-points) on 16 vCPUs (Intel Xeon), summing to 4.1 min.", "BoltzTraP2, band interpolation and Boltzmann transport (78 atoms, 5 bands, 509 irreducible k-points): 3 s on 4 vCPUs (AMD EPYC).", "Together these used 66 vCPU-minutes."]}}